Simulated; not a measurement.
{"formula": "C3H3InO6", "space_group": "P6_3", "property": "point defect", "of": {"defect": "In vacancy"}, "method": {"name": "r²SCAN+rVV10 supercell at one k-point, searched from several starting structures in PBEsol, corrected for its size, and set against HSE06's band edges", "program": "VASP 6.6.1, with our DFT code for the band edges and the permittivity, and pydefect 0.10.1 for the correction"}, "notes": ["Charges from +3 to −3 were calculated, in a supercell of 156 atoms whose images lie 12.5 Å apart. There, at one mean-value k-point, away from Γ, VASP relaxed 62 defect structures with PBEsol, and then, with r²SCAN+rVV10, the best at each charge that the defect held. A relaxation stops, often at its first step in the second functional, once it is predicted to gain under 4 meV more in the first or 8 meV in the second, and that gain is counted. One that runs out of steps may have up to 50 meV left. The size correction (after Kumagai and Oba) uses a static permittivity of 4.6 to 5.0 by axis.", "Only the nearest neighbours are listed, so longer bonds may be left out.", "The remaining notes are on the crystal's structure and ground state.", "The gap in r²SCAN+rVV10 is typically 20 to 30% too narrow, by our tests."], "caution": "Some of these results are doubtful; see the notes after them.", "values": {"stable_charges": null, "transition_levels": null, "formation_energy_with_fermi_level_at_valence_band_top_eV": null, "formation_energy_with_fermi_level_in_mid_gap_eV": null}, "structure": {"cell": {"a": 12.521, "c": 6.734}, "sites": [["In", "6c", 0.0199, 0.3458, 0], ["H", "6c", -0.0148, 0.1419, 0.6744], ["H", "6c", 0.2039, 0.6971, 0.788], ["H", "6c", 0.2197, 0.5382, 0.268], ["C", "6c", 0.0802, 0.2182, 0.6601], ["C", "6c", 0.1251, 0.6066, 0.8239], ["C", "6c", 0.2243, 0.7639, 0.2827], ["O", "6c", 0.0196, 0.5775, 0.7601], ["O", "6c", 0.0477, 0.8485, 0.5531], ["O", "6c", 0.1124, 0.3187, 0.7478], ["O", "6c", 0.1469, 0.5374, 0.9313], ["O", "6c", 0.1555, 0.6815, 0.4043], ["O", "6c", 0.1736, 0.3647, 0.1812]], "relaxed_in": "r²SCAN+rVV10", "starting_structure": "a measured one from the Crystallography Open Database"}, "ground_state": {"method": "r²SCAN+rVV10", "program": "our DFT code", "energy_above_hull_meV_per_atom": 130, "magnetic_order": "none"}, "notes_on_the_results": {"notes": ["The band edges are HSE06's, by our DFT code, 6.8 eV apart. Aligned by the mean electrostatic potential, HSE06's valence-band top lies 0.78 eV below r²SCAN+rVV10's, and its conduction-band bottom 0.57 eV above r²SCAN+rVV10's, whose gap is 5.46 eV with the supercell's settings. Unless it is said below, a deep level stays put while those edges move, so its depth changes by that edge's shift.", "The defect's levels aren't settled, since at a charge of +1 and −1 a run didn't finish or didn't settle.", "The study goes on without counting those runs of the defect, so none of the numbers below is settled. The perfect crystal itself may gain by the distortion that one of the defect's states sets off. As the Fermi level rises through the gap, the defect's charge goes from +3 to +1, then −1, then −3. (+3/+1) lies 0.17 eV above the valence-band top and 6.63 eV below the conduction-band bottom. It takes more than one electron at once (negative U), and there the charge +2 lies 0.14 eV higher. (+1/−1) lies 3.11 eV above the valence-band top and 3.69 eV below the conduction-band bottom. It takes more than one electron at once (negative U), and there the charge 0 lies 0.93 eV higher. (−1/−3) lies 4.99 eV above the valence-band top and 1.81 eV below the conduction-band bottom. It takes more than one electron at once (negative U), and there the charge −2 lies 0.54 eV higher with its hole self-trapped (and its self-interaction taken out).", "At a charge of −3, one H atom nearby moves 2.2 Å towards the site, and then has 1 C at 1.11 Å, while one other H atom moves 1.2 Å. At a charge of −1, one H atom nearby moves 3.9 Å, into the empty site, and then has 2 O at 1.13 to 1.31 Å. At a charge of +1, one H atom nearby moves 3.6 Å, into the empty site, and then has 1 O at 1.02 Å, while one other H atom moves 1.9 Å. At a charge of +3, one H atom nearby moves 3.4 Å, into the empty site, and then has 2 O at 1.11 to 1.34 Å, while one other H atom moves 2.6 Å away from the site, and two O have formed a bond of 1.47 Å.", "Formation energy, not settled: 1.72 eV with the Fermi level in mid-gap (−1.45 eV at the valence-band top and −5.31 eV at the conduction-band bottom), with a chemical potential, counted from the element at 0 K, of −1.72 eV for In, in equilibrium with elemental C, solid CO₂ from the Materials Project, solid In(OH)₃ from the Materials Project and solid InO(OH) from the Materials Project. By these energies the crystal can't form from H₂ and O₂ at 1000 K and 1 bar (−0.71 eV for H and −1.10 eV for O), so, of the growths that its competing phases allow, the one that needs the least of those gases is taken, whether or not it is the best. Where the energy is below zero, the defect would form until it had moved the Fermi level. These energies put the crystal 130 meV per atom above its competing phases of other formulas, so it is taken as level with them, which narrows the chemical potentials' range or fixes them.", "At a charge of +3 the defect can capture an electron from the conduction-band bottom, which frees 6.49 eV. Its luminescence isn't settled, since the run at a charge of +2 with the atoms held didn't finish. This capture is at the level (+3/+2), 0.32 eV above the valence-band top and 6.49 eV below the conduction-band bottom. That isn't among the levels above, since the state at a charge of +2 misses being stable by 0.14 eV where it comes nearest. In that state, with one unpaired electron and 82% of the atoms' spin on two O, one H atom nearby moves 3.4 Å, into the empty site, and then has 2 O at 1.14 to 1.30 Å, while one other H atom moves 2.5 Å away from the site.", "At a charge of +3, +2, +1, −1 and −3 at least one starting structure didn't settle, or rearranged the whole cell, and is left out. At a charge of −1 or above, the vacancy's holes can bond the anions around it in many ways. So further starting structures brought those anions together, or moved one towards the empty site. The most promising new structures, if any, were also relaxed in r²SCAN+rVV10, and count where it finds them clearly lower. A still lower one isn't ruled out. That near the valence-band top, and at so high a charge, (+3/+1) may not lie in the gap at all, given the error of the correction for the cell's size."], "on_the_method": {"known_error": "This sort of defect wasn't checked systematically, but donors' levels deeper than 0.1 eV were 0.4 eV from measured ones on average, and anion vacancies' 0.6 eV; formation energies were 0.5 eV off for Schottky and Frenkel pairs, nearly all in halides, and a like calculation of neutral oxygen vacancies was 0.8 eV off."}}, "run_times": {"this_property": ["Our DFT code, r²SCAN single point, 2 runs (78 atoms): 17 s (16 k-points) and 25 s (54 k-points) on 16 vCPUs.", "Our DFT code, r²SCAN single point with band energies, 3 runs (78 atoms): from 13 s (16 k-points, bands at 3 k-points) to 29 s (16 k-points, bands at 28 k-points) on 16 vCPUs (AMD EPYC), summing to 61 s.", "Our DFT code, HSE06 single point (78 atoms, 12 k-points): 3.9 min on 32 vCPUs (Intel Xeon).", "Our DFT code, r²SCAN DFPT Γ-point phonons, permittivity and Born charges with their ground state (78 atoms, 16 k-points, further k-points of its own for the field's response): 7.1 min on 16 vCPUs (AMD EPYC).", "pydefect, finite-size charge corrections, 101 runs: 2 to 6 s each on 4 vCPUs, summing to 4.6 min.", "Its runs, timed or not, include those on the perfect crystal, and any on an element, but not those behind its hull of competing phases."]}}